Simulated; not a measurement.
{"formula": "CuNiF4", "space_group": "Cmmm", "property": "refractive index and optical absorption", "method": {"name": "r²SCAN+U by independent particles, moved to HSE06's gap, without excitons, local fields, phonons or spin–orbit coupling", "program": "dft", "known_error": "We have no test on magnets, and in our tests on 54 other crystals with direct gaps over 1.2 eV, it missed the refractive index measured below the gap by 3% on average."}, "notes": ["HSE06 can hold up moments and open a false gap in a compound that is really a metal, as many with one d electron or a mixed valence are.", "The onsets share the error of HSE06's gap. In our tests on 44 magnetic insulators of 3d metals, HSE06 missed the measured gap, mostly an edge of absorption, by 0.7 eV on average, and was usually too wide.", "Coordinates of k are in the reciprocal axes of the conventional cell.", "The remaining notes are on the crystal's structure and ground state.", "r²SCAN+U can choose the wrong magnetic order, or give one to a crystal that really has none."], "caution": "Some of these results are doubtful; see the notes after them.", "values": {"refractive_index_at_long_wavelengths": 1.56, "electronic_permittivity": 2.42, "refractive_index_at_589_nm": 1.57, "refractive_index_at_589_nm_by_polarisation": {"along a": 1.59, "along b": 1.56, "along c": 1.57}, "birefringence_at_long_wavelengths": 0.03, "birefringence_at_589_nm": 0.033, "abbe_number": 45, "onset_of_direct_absorption_at_1_per_μm_eV": 3.91, "onset_above_band_gap_eV": 0.24, "onset_of_direct_absorption_at_10_per_μm_eV": 4.45, "direct_absorption_at_589_nm_per_μm": 0, "efficiency_of_an_ideal_solar_cell_0.5_μm_thick_by_direct_absorption_percent": 0.2}, "structure": {"cell": {"a": 6.375, "b": 6.592, "c": 3.171}, "sites": [["Cu", "2a", 0, 0, 0], ["Ni", "2c", 0.5, 0, 0.5], ["F", "4g", 0.2981, 0, 0], ["F", "4j", 0, 0.2029, 0.5]], "relaxed_in": "r²SCAN+U (U = 2.4 eV on Ni)", "starting_structure": "a calculated one from the Open Quantum Materials Database"}, "ground_state": {"method": "r²SCAN+U", "program": "dft", "energy_above_hull_meV_per_atom": 28, "magnetic_order": "ferrimagnetic"}, "notes_on_the_results": {"notes": ["Every transition is moved up by 3.24 eV, which makes the least direct gap 3.68 eV, as in HSE06. That is also its band gap, to within 0.02 eV.", "The transition across r²SCAN+U's least direct gap, at the zone-boundary point k = (0, 1, 0), is forbidden or nearly so: its Kane energy 2|p|²/m is under 0.01 eV. No transition at that point up to 3.0 eV higher has a mean Kane energy of 1 eV.", "Some polarisation reaches 1 per μm at 3.80 eV, and at 4.09 eV all of them do, a spread of 0.30 eV. By axis, it is first reached at 4.09 eV along a, 3.92 eV along b and 3.80 eV along c.", "Up to 11 eV, the mean ε₂, smoothed by 0.1 eV, has 6 peaks, of which the lowest in energy and the most prominent are 0.52 at 4.5 eV, 0.61 at 5.4 eV, 0.93 at 8.5 eV and 0.96 at 9.3 eV.", "The shift exceeds the gap that it corrects, so the strength of the absorption near the edge is uncertain. Where that absorption is strong, the index is uncertain too, even at long wavelengths. In a magnet one shift for all transitions is crude, and those within an ion's own shell, which colour many such crystals, are missing.", "The remaining notes are on the crystal's structure and ground state.", "Another structure of this formula, one built by analogy with a form of LiCoF₄, in space group P2_1/c, lies 21 meV per atom below the crystal.", "The crystal has moments on Cu, which has no U, and in our tests on such compounds the gap in r²SCAN+U was typically a third of HSE06's."]}, "run_times": {"this_property": ["HSE06 single point with band energies (6 atoms, 128 k-points, bands at 3 k-points, spin-polarised): 18 s on 16 vCPUs (AMD EPYC).", "r²SCAN+U single point with independent-particle optics (6 atoms, 512 k-points, 55 bands, k·p interpolation between the k-points, spin-polarised): 43 s on 4 vCPUs (AMD EPYC).", "r²SCAN+U single point with independent-particle optics (6 atoms, 512 k-points, 1 k-point for the optics, 13 empty bands, spin-polarised): 34 s on 4 vCPUs (AMD EPYC).", "Together these used 9.9 vCPU-minutes."]}}